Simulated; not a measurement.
{"formula": "Tl6SI4", "space_group": "P4/mnc", "property": "relaxed structure and ground state", "method": {"name": "BLYP", "program": "dft", "in_general": "The crystal is relaxed with density functional theory in a plane-wave PAW code, using BLYP, a GGA functional, with spin. DFT starts from a learned potential's guess (PET-MAD or PET-OMat) where that lies near the starting structure, and from the starting structure too where the guess goes far. A few collinear magnetic orders are tried wherever a moment survives, and the relaxation keeps the starting symmetry unless such an order lowers it. All this is at 0 K, for perfectly ordered crystals, without zero-point energy, spin–orbit coupling, a Hubbard U or long-range dispersion forces.", "caveats": ["Spin–orbit coupling, which is left out, may narrow this gap. In our tests on 202 insulators with thallium, pooled over methods from PBE and r²SCAN to hybrids and G₀W₀, it took 0.15 eV off the gap in the median, and up to 1.0."]}, "values": {"volume_Å3_per_atom": 50.5, "density_g_per_cm3": 5.28, "formation_energy_eV_per_atom": -0.692, "band_gap_eV": 1.99, "least_direct_gap_eV": 1.99, "magnetic_order": "none"}, "structure": {"cell": {"a": 10.355, "c": 10.36}, "sites": [["Tl", "4e", 0, 0, 0.292], ["Tl", "8h", 0.0104, 0.292, 0], ["S", "2a", 0, 0, 0], ["I", "8g", 0.2424, 0.7424, 0.25]], "relaxed_in": "BLYP", "starting_structure": "a measured one from the Crystallography Open Database", "before_relaxation": {"space_group": "P4/mnc", "cell": {"a": 9.176, "c": 9.588}, "sites": [["Tl", "4e", 0, 0, 0.2984], ["Tl", "8h", 0.1076, 0.3101, 0], ["S", "2a", 0, 0, 0], ["I", "8g", 0.1623, 0.6623, 0.25]]}}, "measured": ["The calculation began from the structure of COD 4001792 (Nguyen et al., Chemistry of Materials, 2013, doi:10.1021/cm401406j)."], "notes_on_the_results": {"notes": ["Relaxed Tl₆SI₄: space group P4/mnc, 22 atoms in the primitive cell, 50.50 Å³ per atom, 5.28 g/cm³", "Neighbours: Tl1 has 1 S at 3.02 Å and 4 I at 3.69 Å. Tl2 has 1 S at 3.03 Å and 4 I (2 at 3.68 and 2 at 3.70 Å). S has 6 Tl (2 at 3.02 and 4 at 3.03 Å). I has 6 Tl (2 at 3.68, 2 at 3.69 and 2 at 3.70 Å).", "DFT ends in this structure from a learned potential's guess, which lay near the starting structure.", "Formation energy: −0.692 eV per atom, from hcp Tl (space group P6_3/mmc), orthorhombic S₈ (space group Fddd) and solid I₂ (space group Cmce).", "Magnetism: no moments survive from a start with parallel spins.", "Band gap (BLYP): 1.99 eV, direct, at Γ. Spin–orbit coupling, which is left out, may narrow this gap. In our tests on 202 insulators with thallium, pooled over methods from PBE and r²SCAN to hybrids and G₀W₀, it took 0.15 eV off the gap in the median, and up to 1.0."]}, "run_times": {"this_calculation": ["BLYP single point (22 atoms, 3×3×3 k-mesh, spin-polarised): 22 s on 4 vCPUs (AMD EPYC).", "BLYP relaxation, 3 runs (22 atoms): from 8 s (3×3×3 k-mesh, 2 steps) to 20 s (3×3×3 k-mesh, 11 steps) on 16 vCPUs, summing to 39 s.", "BLYP single point with band energies (22 atoms, 3×3×3 k-mesh, bands at 30 k-points): 12 s on 16 vCPUs (AMD EPYC).", "BLYP single point with band energies (22 atoms, 3×3×3 k-mesh, bands at 3 k-points): 13 s on 4 vCPUs (AMD EPYC).", "Together these used 16 vCPU-minutes."]}}